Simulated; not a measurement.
{"formula": "SrCa2Al4", "space_group": "Immm", "property": "plasma frequency and Fermi velocity", "method": {"name": "r²SCAN", "program": "The DFT code and BoltzTraP2 26.3.1", "known_error": "In our tests on 28 metals, its plasma frequencies missed the measured ones by 13% in the median and were mostly too high, most of all in the magnets Fe and FeSn, at 1.7 and 2.6 times the measured."}, "notes": ["BoltzTraP2 interpolated the bands from 507 irreducible k-points. The sums over the Fermi surface are at 300 K, without spin–orbit coupling. The plasma frequency is Drude's, unscreened. All electrons are taken to have one mean free path λ, which isn't calculated. Correlations that make electrons heavier are left out."], "values": {"plasma_frequency_eV": 4.22, "rms_fermi_velocity_1e5_m_per_s": 6.36, "resistivity_times_mean_free_path_1e-16_ohm_m2": 18.7, "lowest_plasma_frequency_eV": 2.58, "highest_plasma_frequency_eV": 6.04, "resistivity_times_mean_free_path_along_best_axis_1e-16_ohm_m2": 10.0, "resistivity_times_mean_free_path_along_worst_axis_1e-16_ohm_m2": 40.0}, "structure": {"cell": {"a": 4.18, "b": 4.567, "c": 19.992}, "sites": [["Sr", "2a", 0, 0, 0], ["Ca", "4j", 0.5, 0, 0.3089], ["Al", "4i", 0, 0, 0.4321], ["Al", "4j", 0.5, 0, 0.1396]], "relaxed_in": "r²SCAN", "starting_structure": "a calculated one from the Alexandria database"}, "ground_state": {"method": "r²SCAN", "program": "dft", "energy_above_hull_meV_per_atom": 63, "magnetic_order": "none"}, "notes_on_the_results": {"notes": ["The plasma frequency is 6.04 eV along a, 3.21 along b and 2.58 along c, with a root mean square of 4.22. On their own k-mesh, these sums have 0.46 states per eV and atom at the Fermi level.", "The resistivity times λ is 10.0 × 10⁻¹⁶ Ω m² along a, 28.4 along b and 40.0 along c, with a harmonic mean of 18.7."]}, "run_times": {"this_property": ["r²SCAN single point with band energies (7 atoms, 240 k-points, bands at 76 k-points): 17 s on 4 vCPUs (AMD EPYC).", "r²SCAN single point with band energies, 4 runs (7 atoms, 240 k-points): from 7 s (bands at 206 k-points) to 11 s (bands at 320 k-points) on 16 vCPUs (AMD EPYC), summing to 38 s.", "BoltzTraP2, band interpolation and Boltzmann transport, 3 runs (7 atoms, 5 bands): from 3 s (76 irreducible k-points) to 5 s (507 irreducible k-points) on 4 vCPUs (Intel Xeon), summing to 13 s.", "Together these used 12 vCPU-minutes."]}}